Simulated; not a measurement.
{"formula": "HfAgGa", "space_group": "P-6m2", "property": "optical response and colour of a metal", "method": {"name": "r²SCAN", "program": "dft", "known_error": "In our tests on 21 metals, its reflectance near 633 nm missed the measured one by 4 percentage points in the median, but by 19 to 28 in copper, TiN and AuAl₂, and in an earlier test by 38 in VN."}, "notes": ["The spectrum is that of independent particles, without local fields or spin–orbit coupling. The free electrons' damping isn't calculated, but taken as 0.1 eV. The transitions between bands are smeared by 0.1 eV, and their lifetimes, which would smooth peaks and dips, are left out.", "A reflectance is a flat surface's at normal incidence, and the colour is that of its mirror reflection in daylight. They and ε are means over polarisations. The film is free-standing and has that mean ε, and the sunlight is AM1.5G. The sphere is far smaller than the wavelength, and a value for a range is a mean over photon energy. The dip is the lowest clear local minimum from 390 to 750 nm, and its place is only rough.", "r²SCAN puts the filled d bands of Ag too high, so any transitions from them begin too low, in a true metal by some tenths of an eV.", "The lowest plasmon is taken as the first energy at which ε₁ rises through zero with an ε₂ under 2, or under 5 if that zero is sharp. The strongest peak of energy loss can lie far higher. Over 8 eV ε₁ often grazes zero, so the plasmon can be many eV wide, and another zero could have counted. Its energy hasn't been tested against measurement."], "caution": "The crystal's structure or ground state is in some doubt; see the notes after the results.", "values": {"unscreened_plasma_energy_of_free_electrons_eV": 4.45, "least_unscreened_plasma_energy_over_polarisations_eV": 3.72, "polarisation_of_plasmon_and_onset": "along c", "lowest_plasmon_eV": 13.66, "interband_onset_eV": 0.62, "reflectance_percent": {"450 nm": 46, "550 nm": 51, "633 nm": 54, "650 nm": 53}, "permittivity_at_633_nm": {"ε1": 3.3, "ε2": 19}, "dip_in_reflectance": {"wavelength_nm": 740, "reflectance_percent": 51}, "interband_ε2": {"0.5 eV": 0.11, "0.75 eV": 6.4, "1 eV": 33, "1.25 eV": 39, "1.5 eV": 26, "2 eV": 19, "3 eV": 14, "5 eV": 9.9}, "colour_CIELAB": {"L*": 76, "a*": 4, "b*": 5, "C*": 7}, "sunlight_absorbed_by_an_opaque_piece_percent": 46, "daylight_through_a_10_nm_film_percent": 28, "width_of_hyperbolic_range_eV": 0.0, "absorption_of_a_small_sphere_in_water_um2_per_um3": {"400 to 700 nm": 15, "700 to 1350 nm": 4.6}, "mean_interband_ε2_from_800_to_2500_nm": 23}, "structure": {"cell": {"a": 4.474, "c": 3.084}, "sites": [["Hf", "1a", 0, 0, 0], ["Ag", "1d", "1/3", "2/3", 0.5], ["Ga", "1f", "2/3", "1/3", 0.5]], "relaxed_in": "r²SCAN", "starting_structure": "a calculated one from the Alexandria database"}, "ground_state": {"method": "r²SCAN", "program": "dft", "energy_above_hull_meV_per_atom": 139, "magnetic_order": "none"}, "notes_on_the_results": {"notes": ["The free electrons' plasma energy is 4.45 eV (3.7 across c and 5.6 along c). The plasmon is given for light polarised along c, where the crystal conducts best. That polarisation's ε₁ first rises through zero at 0.72 eV, but with an ε₂ of 15 that is too damped to count as a plasmon. The lowest zero that is sharp, or has little loss, is the plasmon at 13.66 eV.", "Up to 8 eV, the mean ε₂ of the transitions between bands has a local peak of 40 at 1.2 eV. For light polarised along c, the ε₂ of the transitions between bands first reaches 1 at 0.62 eV. A clear window, in which it stays under 1 just above the plasmon, is looked for only where the plasmon lies under 5 eV.", "At 633 nm, by axis, ε is 10 + 19i across c and −10 + 17i along c. Depending on the polarisation, it reflects 48% across c and 66% along c, a contrast of 17 points by the unrounded values.", "Between 0.5 and 5 eV, a small sphere of it in water absorbs with its most prominent peak at 0.62 eV, where its cross-section for each volume is 7.5 μm² per μm³ and ε is −2.9 + 6.2i for the polarisation that absorbs most. By 5 eV that cross-section has risen further, to 54. The sphere's plasmon needs ε₁ near −3.5 and a small ε₂.", "From 1.58 eV to 2.40 eV, ε₁ is negative for one polarisation and positive for another, and that is the widest of several such stretches. But to count as hyperbolic it has to be larger in size than ε₂ in both, and no such range is 0.05 eV wide. Within that stretch it comes nearest at 1.79 eV, where ε is 10 + 15i across c and −14 + 20i along c.", "The remaining notes are on the crystal's structure and ground state.", "Learned potentials relaxed some other structures of this formula and put them higher, and DFT didn't calculate them, so one may still be lower."]}, "run_times": {"this_property": ["r²SCAN single point with independent-particle optics (3 atoms, 1,400 k-points, 52 bands, k·p interpolation between the k-points): 54 s on 4 vCPUs (Intel Xeon)."]}}